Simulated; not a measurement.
{"formula": "Rb2PbCoF6", "space_group": "C2/m", "property": "electric field gradients and quadrupole couplings", "method": {"name": "r²SCAN+U (U = 2.3 eV on Co)", "program": "dft", "known_error": "In our tests on 74 crystals, none a known magnet or with a U, 83 quadrupole couplings lay typically 10% from the measured ones, but small ones can be far off, and in four salts with nearly degenerate d orbitals Fe's Mössbauer splittings were mostly 1.6 to 3 times too large."}, "notes": ["The gradients are for atoms at rest. Vzz is the tensor's principal value of largest size. A coupling is the size of eQVzz/h, for the isotope's tabulated quadrupole moment Q (Stone, IAEA, INDC(NDS)-0833, 2021). A site's number counts its element's sites in the structure's order.", "Spin–orbit coupling is left out, which can move the gradients at and beside Pb. In our tests it moved some heavy elements' by next to nothing, and Bi's in Bi₂Se₃ by over half.", "We haven't compared a gradient at Pb with measurement, so the known error doesn't cover it.", "The gradients are those of the magnetic state, whose order, uneven filling of the orbitals or slight distortion can give a site a gradient or an asymmetry that the structure's symmetry forbids. Where it makes a site's atoms differ, the largest is given. An NQR line leaves out the hyperfine field of that order, which would split it.", "The remaining notes are on the crystal's structure and ground state.", "In our tests on five chlorides and bromides, the gap in r²SCAN with a U was up to 1.5 eV too narrow. We have tested no fluoride, whose gap may be several eV too narrow.", "With spin–orbit coupling a gap in r²SCAN+U is usually too narrow, so it needn't be nearer the real one than the gap without.", "r²SCAN+U can choose the wrong magnetic order, or give one to a crystal that really has none.", "With a U, an order of the d orbitals can distort a crystal far more than it really does."], "caution": "Some of these results are doubtful; see the notes after them.", "values": {"sites": {"Rb": {"Vzz_1e21_V_per_m2": -0.82, "asymmetry": 0.94, "isotope": "87Rb", "quadrupole_coupling_size_MHz": 2.63, "highest_NQR_line_MHz": 1.5}, "Pb": {"Vzz_1e21_V_per_m2": -2.33, "asymmetry": 0.78}, "Co": {"Vzz_1e21_V_per_m2": 9.4, "asymmetry": 0.01, "Vzz_axis": "at 54° to its shortest bond (to F)", "isotope": "59Co", "quadrupole_coupling_size_MHz": 95.5, "highest_NQR_line_MHz": 20.5}, "F1": {"Vzz_1e21_V_per_m2": 6.25, "asymmetry": 0.07}, "F2": {"Vzz_1e21_V_per_m2": 6.25, "asymmetry": 0.1}}}, "structure": {"cell": {"a": 10.807, "b": 6.233, "c": 6.31, "beta": 125.06}, "sites": [["Rb", "4i", 0.2466, 0, 0.7421], ["Pb", "2a", 0, 0, 0], ["Co", "2d", 0, 0.5, 0.5], ["F", "4i", 0.2713, 0, 0.2237], ["F", "8j", 0.0274, 0.2677, 0.3007]], "relaxed_in": "r²SCAN+U (U = 2.3 eV on Co)", "starting_structure": "a calculated one from the Alexandria database"}, "ground_state": {"method": "r²SCAN+U", "program": "dft", "energy_above_hull_meV_per_atom": 25, "magnetic_order": "antiferromagnetic"}, "notes_on_the_results": {"notes": ["By Löwdin's projections, Co's d orbitals hold 7.18 electrons, and dxy + dx²−y² − (dxz + dyz)/2 − dz² is +0.35, with z along the axis of Vzz. These counts move charge from anions to cations, so they compare only between sites with like neighbours, and to about 0.03 electron. A positive imbalance makes Vzz more positive, but uneven p orbitals, which aren't counted, often outweigh it.", "Where the asymmetry is near 1, Vzz's sign and axis say little.", "The remaining notes are on the crystal's structure and ground state.", "The crystal's relaxation began in space group I4/mmm with 10 atoms in the primitive cell, and didn't keep that symmetry.", "The electrons with a U may settle in several states, and this is the lowest that a search found in this cell."]}, "run_times": {"this_property": ["r²SCAN+U single point with electric field gradients (20 atoms, 108 k-points, spin-polarised): 19 s on 16 vCPUs (Intel Xeon).", "r²SCAN+U single point (20 atoms, 108 k-points, spin-polarised): 25 s on 16 vCPUs (Intel Xeon).", "Together these used 12 vCPU-minutes."]}}